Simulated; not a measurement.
{"formula": "RhPtAuIn", "space_group": "Pmmm", "property": "relaxed structure and formation energy", "method": {"name": "r²SCAN", "program": "dft", "known_error": "On alloys and other crystals with few anions or none in our tests, it missed measured formation enthalpies by 0.05 eV per atom and volumes by 1.5% on average. Its competing phases and elements may have used any of our builds. Put on one zero, their energies agreed within 0.13 meV per atom in nine of ten, but about one magnetic run in fifty ended in another state."}, "notes": ["A learned potential took the relaxation's first steps, and DFT finished it. No distortion of lower symmetry was looked for, except any that an order of spins or orbitals brings, so the crystal may be unstable against one.", "The values with spin–orbit coupling rest on a further run, with no atom moved. All the others leave it out.", "The hull is built from a list of measured and predicted phases of these elements, in the same method. Most of those were relaxed by a learned potential and then loosely by DFT, which in a few left the potential's cell as it was.", "In our tests the cohesive energies of 22 transition metals missed by 0.4 eV per atom on average, and a compound carries its elements' errors in proportion.", "The states at the Fermi level are averaged over about 0.1 eV.", "The formation energy is relative to fcc Rh, fcc Pt, fcc Au and tetragonal In.", "Our list of phases has no other structure of this formula, so none was compared."], "values": {"formation_energy_eV_per_atom": -0.278, "energy_above_hull_meV_per_atom": 54, "cohesive_energy_eV_per_atom": 4.51, "band_gap_eV": 0.0, "states_at_fermi_level_per_eV_per_atom": 0.82, "unenhanced_sommerfeld_coefficient_mJ_per_K2_per_mol_of_atoms": 1.94, "density_g_per_cm3": 15.44, "volume_Å3_per_atom": 16.39, "magnetic_order": "none", "formation_energy_with_spin_orbit_eV_per_atom": -0.276, "band_gap_with_spin_orbit_eV": 0.0, "states_at_fermi_level_with_spin_orbit_per_eV_per_atom": 0.79, "dimensions_of_bonding": 3, "is_polar": false, "nearest_neighbours_Å": {"Pt–Au": 2.8, "Rh–In": 2.8}, "neighbours": {"Rh": "4 In at 2.80 Å, 4 Au at 2.84 Å and 4 Pt at 2.92 Å [cuboctahedron]", "Pt": "4 Au at 2.80 Å, 4 In at 2.84 Å and 4 Rh at 2.92 Å [cuboctahedron]", "Au": "4 Pt at 2.80 Å, 4 Rh at 2.84 Å and 4 In at 2.92 Å [cuboctahedron]", "In": "4 Rh at 2.80 Å, 4 Pt at 2.84 Å and 4 Au at 2.92 Å [cuboctahedron]"}, "shortest_distances_of_other_pairs_Å": {"Rh–Rh": 3.84, "Pt–Pt": 3.84, "Au–Au": 3.84, "In–In": 3.84}, "lowest_mixture_of_other_formulas": [{"formula": "Pt3In2", "space_group": "P6_3/mmc", "share_of_atoms": 0.417, "formation_energy_eV_per_atom": -0.583, "structure_is_from": "the Materials Project"}, {"formula": "Au", "share_of_atoms": 0.233}, {"formula": "Rh6AuIn5", "space_group": "Cmmm", "share_of_atoms": 0.2, "formation_energy_eV_per_atom": -0.443, "structure_is_from": "Alexandria"}, {"formula": "Rh", "share_of_atoms": 0.15}], "energy_above_that_mixture_meV_per_atom": 54}, "structure": {"cell": {"a": 3.835, "b": 4.087, "c": 4.184}, "sites": [["Rh", "1a", 0, 0, 0], ["Pt", "1g", 0, 0.5, 0.5], ["Au", "1d", 0.5, 0, 0.5], ["In", "1f", 0.5, 0.5, 0]], "relaxed_in": "r²SCAN", "before_relaxation": {"source": "a calculated one from the Alexandria database", "space_group": "Pmmm", "cell": {"a": 3.875, "b": 4.123, "c": 4.223}, "sites": [["Rh", "1a", 0, 0, 0], ["Pt", "1g", 0, 0.5, 0.5], ["Au", "1d", 0.5, 0, 0.5], ["In", "1f", 0.5, 0.5, 0]]}}, "notes_on_the_results": {"notes": ["No lower state came from starting with parallel or opposed spins."]}, "run_times": {"relaxation_and_ground_state": ["The learned potential PET-MAD, first guess at the structure, which DFT may not use (4 atoms): 12 s on 4 vCPUs (AMD EPYC).", "r²SCAN single point, 12 runs: from 6 s (4 atoms, 490 k-points, light settings) to 16 s (8 atoms, 252 k-points, spin-polarised, light settings) on 4 vCPUs (AMD EPYC), summing to 2.0 min.", "r²SCAN relaxation (4 atoms, 588 k-points, 4 steps): 11 s on 4 vCPUs (AMD EPYC).", "r²SCAN relaxation (4 atoms, 3,168 k-points, 6 steps): 17 s on 16 vCPUs (AMD EPYC).", "r²SCAN single point with band energies (4 atoms, 672 k-points, bands at 498 k-points): 13 s on 4 vCPUs (AMD EPYC).", "r²SCAN single point with density of states (4 atoms, 2,000 k-points): 25 s on 4 vCPUs (AMD EPYC).", "r²SCAN+SOC single point with density of states (4 atoms, 2,000 k-points): 24 s on 16 vCPUs (AMD EPYC).", "Together these used 23 vCPU-minutes."]}}